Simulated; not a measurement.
{"formula": "Li3Hg2SbO6", "space_group": "C2/m", "property": "refractive index and optical absorption", "method": {"name": "r²SCAN by independent particles, moved to HSE06's gap, without excitons, local fields, phonons or spin–orbit coupling", "program": "dft", "known_error": "In our tests on 54 crystals with direct gaps over 1.2 eV, it missed the refractive index measured below the gap by 3% on average, while Abbe numbers were about a quarter too high, and absorption near the edge was often only half the measured."}, "notes": ["If p, d or f levels of Hg and Sb form a band edge, spin–orbit coupling mixes them, which can brighten a weak or forbidden transition, though not one that parity forbids, and can shrink the spread between polarisations.", "The onsets share the error of HSE06's gap. In our tests on 31 oxides and halides of Zn, Cd, Ga, In, Ge, Sn or Sb, HSE06's gap was nearly always narrower than the measured one, by 0.55 eV on average."], "values": {"refractive_index_at_long_wavelengths": 2.07, "electronic_permittivity": 4.29, "refractive_index_at_589_nm": 2.16, "refractive_index_at_589_nm_by_polarisation": {"perpendicular to the ab plane": 2.06, "along a": 2.17, "along b": 2.25}, "birefringence_at_long_wavelengths": 0.149, "birefringence_at_589_nm": 0.187, "abbe_number": null, "onset_of_direct_absorption_at_1_per_μm_eV": 2.72, "onset_above_band_gap_eV": 0.78, "onset_of_direct_absorption_at_10_per_μm_eV": 3.71, "direct_absorption_at_589_nm_per_μm": 0, "efficiency_of_an_ideal_solar_cell_0.5_μm_thick_by_direct_absorption_percent": 7.1}, "structure": {"cell": {"a": 5.652, "b": 10.072, "c": 5.302, "beta": 110.99}, "sites": [["Li", "2a", 0, 0, 0], ["Li", "4g", 0, 0.3662, 0], ["Hg", "4h", 0, 0.1736, 0.5], ["Sb", "2d", 0, 0.5, 0.5], ["O", "4i", 0.2803, 0, 0.7263], ["O", "8j", 0.2133, 0.3619, 0.7512]], "relaxed_in": "r²SCAN", "starting_structure": "a guess, made by putting other elements into a structure that a learned potential had relaxed, and scaling its cell"}, "ground_state": {"method": "r²SCAN", "program": "dft", "energy_above_hull_meV_per_atom": 109, "magnetic_order": "none"}, "notes_on_the_results": {"notes": ["Every transition is moved up by 0.92 eV, which makes the least direct gap 2.26 eV, as in HSE06. The band gap in HSE06 is 1.94 eV, and without phonons nothing is absorbed between the two.", "The transition across r²SCAN's least direct gap, at Γ, is forbidden or nearly so: its Kane energy 2|p|²/m is under 0.01 eV. The first transition at that point whose mean Kane energy is 1 eV or more lies 0.49 eV higher.", "Direct absorption that is under 1 per μm, but can still matter in a thick piece, begins at the least direct gap of 2.26 eV.", "Some polarisation reaches 1 per μm at 2.63 eV, and at 3.34 eV all of them do, a spread of 0.70 eV. The first polarisation lies along b and the last at 31° from c, 90° apart.", "Up to 9 eV, the mean ε₂, smoothed by 0.1 eV, has peaks of 3.0 at 4.9 eV, 3.5 at 6.9 eV and 3.6 at 8.3 eV.", "The mean index rises by 0.0984 from 656 to 486 nm, for an Abbe number of 11.8, which doesn't count, since the crystal absorbs at or near those wavelengths.", "Sunlight (AM1.5G) offers 16.0 mA/cm² above the band gap of 1.94 eV, of which a film 500 nm thick on a mirror, with no reflection at its front, absorbs 4.8 by direct transitions. With only the radiative loss of a perfect absorber with that gap, a film's efficiency would be 7.1%. With so indirect a gap a real film also absorbs with a phonon's help, as silicon does, and could be far more efficient.", "The remaining notes are on the crystal's structure and ground state.", "At its size, the gap in r²SCAN is typically 20 to 40% too narrow, by our tests, and can be under half the real one."]}, "run_times": {"this_property": ["HSE06 single point with band energies (12 atoms, 5×5×5 k-mesh, bands at 6 k-points): 33 s on 16 vCPUs (Intel Xeon).", "r²SCAN single point with independent-particle optics (12 atoms, 120 k-points, 60-point k-mesh for the optics, 83 bands, k·p interpolation between the k-points): 55 s on 4 vCPUs (Intel Xeon).", "r²SCAN single point with independent-particle optics (12 atoms, 120 k-points, 1 k-point for the optics, 16 empty bands): 18 s on 4 vCPUs (Intel Xeon).", "Together these used 14 vCPU-minutes."]}}